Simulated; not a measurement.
{"formula": "Si2Se", "space_group": "Cmcm", "property": "electric field gradients and quadrupole couplings", "method": {"name": "r²SCAN+rVV10", "program": "dft", "known_error": "In our tests on 74 crystals, 83 quadrupole couplings of various elements lay typically 10% from the measured ones, and within 25% four times in five, though small ones can be far off."}, "notes": ["The gradients are for atoms at rest. Vzz is the tensor's principal value of largest size. A site's number counts its element's sites in the structure's order."], "caution": "Some of these results are doubtful; see the notes after them.", "values": {"sites": {"Si1": {"Vzz_1e21_V_per_m2": 0.53, "asymmetry": 0.93}, "Si2": {"Vzz_1e21_V_per_m2": -3.24, "asymmetry": 0.79}, "Se": {"Vzz_1e21_V_per_m2": -40.2, "asymmetry": 0.44, "Vzz_axis": "along a"}}}, "structure": {"cell": {"a": 3.909, "b": 19.45, "c": 3.606}, "sites": [["Si", "4c", 0, 0.0371, 0.25], ["Si", "4c", 0, 0.6048, 0.25], ["Se", "4c", 0, 0.3201, 0.25]], "relaxed_in": "r²SCAN+rVV10", "starting_structure": "a calculated one from the Alexandria database"}, "ground_state": {"method": "r²SCAN+rVV10", "program": "dft", "energy_above_hull_meV_per_atom": 53, "magnetic_order": "none"}, "notes_on_the_results": {"notes": ["By Löwdin's projections, Se's p orbital along the axis of Vzz holds 1.82 electrons, and the two across it 1.29 each on average. These counts move charge from anions to cations, so they compare only between sites with like neighbours, and to about 0.03 electron. In our tests such counts followed large changes of a gradient, but not always those of about 10%.", "At Si1 and Si2, a coarser mesh of k-points may change the gradient by up to a quarter, or by 0.04 × 10²¹ V/m² where it is small.", "Where the asymmetry is near 1, Vzz's sign and axis say little.", "The remaining notes are on the crystal's structure and ground state.", "The ground state's bands, in r²SCAN+rVV10, touch or overlap only slightly, and that functional can close a real gap."]}, "run_times": {"this_property": ["r²SCAN+rVV10 single point with electric field gradients, 2 runs (6 atoms): 6 s (1,408 k-points) and 10 s (2,880 k-points) on 16 vCPUs (AMD EPYC).", "r²SCAN+rVV10 single point (6 atoms, 640 k-points): 17 s on 4 vCPUs (AMD EPYC).", "Together these used 5.4 vCPU-minutes."]}}